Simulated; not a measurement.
{"formula": "Na5OI2Br", "space_group": "Immm", "property": "spin–orbit splittings at the band edges", "method": {"name": "r²SCAN with spin–orbit coupling", "program": "dft", "known_error": "In our tests on 11 semiconductors with no atom heavier than tellurium, r²SCAN's split-off energies were typically 5% under the measured ones (in Carrier and Wei, arXiv:cond-mat/0403409), while its gaps are usually too narrow, and its spin splittings have had only one test against measurement (Sakano et al., arXiv:1205.3005)."}, "notes": ["The bands, and so the gap, were made self-consistent with spin–orbit coupling, with no atom moved.", "The crystal has an inversion, which with time reversal keeps every level twofold, so no band's spins are split.", "The remaining notes are on the crystal's structure and ground state.", "The gap in r²SCAN+rVV10 is typically 20 to 30% too narrow, by our tests."], "structure": {"cell": {"a": 4.498, "b": 6.951, "c": 14.606}, "sites": [["Na", "2a", 0, 0, 0], ["Na", "8l", 0, 0.2698, 0.39], ["O", "2b", 0, 0.5, 0.5], ["I", "4i", 0, 0, 0.2194], ["Br", "2d", 0.5, 0, 0.5]], "relaxed_in": "r²SCAN+rVV10", "starting_structure": "a calculated one from the Alexandria database"}, "values": {"r²SCAN_gap_without_the_coupling_eV": 2.84, "r²SCAN_gap_with_the_coupling_eV": 2.82, "valence_top_at": "Γ", "conduction_bottom_at": "Γ", "valence_spin_splitting_meV": 0, "valence_spin_splitting_coefficient_α_eV_Å": 0, "conduction_spin_splitting_meV": 0, "conduction_spin_splitting_coefficient_α_eV_Å": 0}, "ground_state": {"method": "r²SCAN+rVV10", "program": "dft", "energy_above_hull_meV_per_atom": 51, "magnetic_order": "none"}, "notes_on_the_results": {"notes": ["Without the coupling, the valence edge at Γ has three levels within 238 meV. With it, the second pair of levels there lies 98 meV lower than the first, and the third 259 meV lower. The closest fit to one threefold level has a split-off energy of 87 meV. That doesn't count as a value, since unrelated levels can fit an energy so far under their spread by chance.", "Without the coupling, the conduction edge isn't a threefold level that lies clear of the other bands, so it gets no split-off energy."]}, "run_times": {"this_property": ["r²SCAN single point, 2 runs (9 atoms): 8 s (48 k-points) and 16 s (200 k-points) on 4 vCPUs (Intel Xeon).", "r²SCAN single point with band energies, 2 runs (9 atoms, 48 k-points): 5 s (bands at 4 k-points) and 13 s (bands at 78 k-points) on 4 vCPUs (AMD EPYC).", "r²SCAN+SOC single point with band energies (9 atoms, 48 k-points, with a search for the band edges over many further k-points): 8 s on 16 vCPUs (Intel Xeon).", "Together these used 4.9 vCPU-minutes."]}}